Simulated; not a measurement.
{"material": "amorphous SiO₂/largely crystalline HfO₂ with an oxide layer of 75% Ba and 25% Lu", "family": "dipole layers between amorphous silica and largely crystalline hafnia", "design": {"dopant": "Ba", "codopant": "Lu", "share": 25}, "added_cations_1e14_per_cm2": {"Ba": 5.44, "Lu": 1.81}, "method": "Learned potentials made this structure. NEP89 quenched the two films, and PET-MAD relaxed them, and then, with every mass set to 25 u, melted the middle of the stack at 5000 K, held it at 3200 K for 4.5 ps, cooled it to 1400 K in 9 ps and then to 100 K, and relaxed it. r²SCAN at 500 eV (PAW, Γ point, dipole correction) then relaxed it for up to 12 steps, towards 0.12 eV/Å. Atoms tagged 0 stayed where the potentials put them, and those tagged 2 moved as one body. The undoped stacks' and crystalline oxides' values were calculated beforehand in the DFT code, with the same PAW files. A threshold shift is the vacuum step of a blank, which is the same stack with a layer of HfO₂, less this stack's.", "check_against_measurements": "This method missed its check: for six elements, differences between mean shifts were 0.32 V off, where 0.25 was allowed and predicting no change gives 0.44. That supports a large change's direction, and not its size. The other quantities are unchecked. No measured shift was compared for Ba. No measured shift was compared for Lu.", "limits": "There is no silicon channel, gate metal or fixed charge, and the layer was put at the interface by hand. The potentials have no explicit long-range electrostatics. PET-MAD's energies favour large dipoles more than r²SCAN's do, so it probably exaggerates differences between layers. The slab's free faces can set its gap. The melt's height is fixed by an assumed volume for each oxide, which the added thickness mostly repeats.", "note": "This is one small glass. Its step scatters from glass to glass by 0.6 to 1.2 V, depending on the layer, so only the mean of many is a prediction. A state's shares are as the DFT code divides it among the atoms, and another division would give other shares.", "zero_of_the_shifts": "The blank only adds HfO₂ to HfO₂, which should shift nothing, yet its vacuum step lies 0.26 ± 0.05 V from that of the stack with no layer, for an unknown cause. So the zero of these shifts is unsure by about that much, and those from the blank were mostly more negative than the measured ones.", "threshold_shift_of_all_cells_V": {"mean": -1.091, "standard_error": 0.083, "cells": 128, "mean_from_the_stack_with_no_layer": -0.827}, "r2SCAN": {"vacuum_step_hafnia_less_silica_eV": -0.16, "slab_gap_eV": 4.147, "highest_filled_state_shares": {"O": 0.9, "Si": 0.0, "Hf": 0.04, "Lu": 0.02, "Ba": 0.05}, "lowest_empty_state_shares": {"O": 0.67, "Si": 0.16, "Hf": 0.02, "Lu": 0.01, "Ba": 0.14}, "threshold_shift_V": -1.763, "largest_force_left_eV_per_angstrom": 0.085, "dopants": {"Ba": {"effective_coordination_number": 5.09, "oxygen_bond_angstrom": 2.658, "share_of_its_oxygens_on_Si": 0.43, "share_of_its_oxygens_on_Hf": 0.52}, "Lu": {"effective_coordination_number": 4.94, "oxygen_bond_angstrom": 2.16, "share_of_its_oxygens_on_Si": 0.22, "share_of_its_oxygens_on_Hf": 0.67}}, "Si_O_Si_bridges": 45, "oxygens_on_one_Si": 6, "O_O_bonds": 0}, "structure_from_the_learned_potentials": {"cell_angstrom": [10.5, 10.5, 29.0], "elements": "O O O O O Si O Si O O O O Si O Si O Si O Si O O O O Si O Si Si Si O Si O O O Si O Si Si O Si Si O O Si O O Si O Si O O O O O O O Si Si O O O O Si O O O O O O Si O O Si O O O O Hf O Hf Hf Hf Hf O O O O O O O Hf O O O O O O Hf O Hf Hf O O O O O O Hf O O O O Hf O Hf O O O Hf O Hf O O O O Hf O O O O O Hf Hf Hf O O Hf Hf O O Hf O Hf Hf Hf Lu Ba O Ba Ba O Ba Ba O Lu O O O O O O Ba", "tags": "11101000101010011001111111101001000111111101001000110011101000000100001011211122222121222121112122121111212211212121222222112212221211111211211211111111111111111", "positions_angstrom": [[3.322, 1.958, 9.815], [2.502, 7.882, 9.803], [5.912, 8.29, 10.49], [7.817, 4.798, 7.793], [9.687, 4.342, 12.479], [1.522, 1.25, 6.043], [5.402, 3.393, 7.536], [4.64, 0.647, 6.174], [6.604, 9.889, 12.439], [2.52, 8.545, 5.223], [3.851, 4.756, 9.538], [1.077, 5.396, 6.523], [4.235, 0.742, 9.195], [9.558, 6.74, 7.755], [8.636, 4.002, 6.637], [9.507, 0.982, 9.207], [2.919, 8.108, 11.361], [3.071, 0.876, 5.929], [10.462, 2.067, 8.396], [3.972, 9.282, 11.852], [1.601, 8.394, 12.229], [7.727, 6.82, 9.593], [2.029, 2.487, 12.066], [10.33, 5.171, 11.28], [0.961, 0.628, 10.886], [10.452, 8.234, 12.074], [5.483, 9.61, 11.294], [1.106, 8.886, 5.94], [7.354, 6.947, 12.378], [4.436, 5.568, 5.541], [0.708, 10.421, 5.48], [0.806, 2.821, 9.595], [4.964, 9.688, 5.54], [10.241, 6.297, 6.335], [1.336, 2.779, 5.437], [7.649, 0.583, 12.935], [4.255, 5.37, 10.974], [8.813, 0.935, 11.794], [2.329, 4.03, 12.51], [9.862, 0.322, 10.677], [3.647, 6.702, 11.658], [9.555, 4.974, 9.816], [2.011, 4.146, 6.069], [9.809, 9.228, 10.929], [1.316, 8.785, 7.567], [4.153, 4.334, 8.021], [2.064, 4.2, 14.069], [5.995, 3.208, 6.012], [0.04, 7.7, 5.557], [4.352, 5.691, 7.162], [10.217, 6.769, 11.486], [9.936, 8.398, 13.568], [7.597, 3.036, 5.906], [9.241, 5.176, 5.668], [3.036, 10.188, 9.093], [1.835, 1.973, 10.533], [6.794, 6.988, 10.903], [9.753, 3.099, 7.378], [6.747, 1.836, 13.302], [5.626, 4.54, 5.147], [3.855, 8.33, 7.462], [4.02, 8.399, 5.832], [4.667, 7.1, 5.096], [5.421, 1.825, 5.408], [1.115, 1.322, 7.588], [5.364, 0.391, 10.309], [2.792, 3.655, 7.423], [5.012, 0.698, 7.758], [2.661, 8.774, 8.484], [3.067, 4.83, 5.027], [3.933, 4.268, 12.127], [8.626, 5.834, 8.723], [2.193, 0.371, 20.242], [6.859, 3.318, 17.912], [2.21, 2.04, 23.971], [5.668, 5.638, 20.281], [3.975, 9.414, 19.858], [5.704, 0.372, 20.265], [7.46, 8.437, 23.544], [2.208, 5.851, 22.449], [0.46, 8.438, 23.547], [0.46, 3.187, 23.546], [7.46, 6.964, 22.156], [9.268, 0.382, 20.301], [0.459, 9.689, 21.962], [0.393, 0.275, 18.252], [0.46, 1.716, 22.157], [5.711, 7.292, 23.97], [0.46, 4.439, 21.964], [5.734, 6.997, 18.477], [9.208, 9.731, 23.918], [3.983, 0.267, 18.349], [2.204, 5.269, 20.25], [0.488, 8.128, 18.156], [9.209, 2.04, 23.97], [7.521, 0.653, 18.413], [3.96, 8.437, 23.548], [7.459, 1.714, 22.156], [5.639, 1.655, 18.532], [5.709, 5.851, 22.448], [7.505, 5.77, 18.57], [0.829, 2.789, 18.752], [7.46, 8.284, 18.132], [5.751, 8.368, 20.042], [2.209, 7.29, 23.973], [9.212, 8.385, 19.998], [5.709, 0.602, 22.446], [9.21, 7.29, 23.972], [9.047, 3.159, 19.744], [4.008, 5.619, 18.347], [3.958, 4.437, 21.965], [0.487, 9.444, 19.812], [7.459, 9.688, 21.96], [2.208, 6.887, 18.296], [3.958, 9.687, 21.963], [5.702, 3.057, 20.142], [2.207, 9.732, 23.921], [2.209, 0.602, 22.447], [0.46, 6.965, 22.157], [9.21, 0.602, 22.445], [5.709, 2.041, 23.971], [5.709, 4.483, 23.923], [9.181, 2.167, 16.531], [9.249, 5.669, 20.308], [7.459, 3.186, 23.547], [3.96, 1.715, 22.158], [2.42, 6.729, 16.361], [3.959, 6.964, 22.16], [7.457, 4.438, 21.963], [2.206, 4.482, 23.923], [7.342, 4.232, 19.847], [9.21, 5.851, 22.448], [7.484, 9.573, 19.781], [3.707, 2.86, 18.492], [5.934, 6.432, 16.478], [2.21, 1.395, 18.284], [4.072, 4.331, 19.868], [9.209, 4.48, 23.92], [2.242, 8.271, 19.979], [9.376, 1.61, 18.473], [5.71, 9.732, 23.92], [0.317, 4.396, 19.843], [9.259, 7.01, 18.458], [3.96, 3.186, 23.548], [7.232, 1.924, 15.536], [7.678, 8.12, 14.698], [6.782, 3.915, 14.995], [0.397, 1.602, 14.653], [7.212, 4.125, 12.51], [9.015, 6.492, 16.397], [4.035, 4.511, 15.973], [3.935, 9.757, 16.028], [5.542, 1.247, 16.49], [7.491, 5.018, 16.577], [1.478, 4.924, 11.425], [2.221, 1.144, 16.323], [4.027, 8.172, 18.134], [5.837, 5.623, 10.795], [8.309, 0.208, 14.368], [0.438, 5.621, 18.291], [0.559, 6.313, 14.815]]}, "structure_after_r2SCAN": {"cell_angstrom": [10.5, 10.5, 29.0], "elements": "O O O O O Si O Si O O O O Si O Si O Si O Si O O O O Si O Si Si Si O Si O O O Si O Si Si O Si Si O O Si O O Si O Si O O O O O O O Si Si O O O O Si O O O O O O Si O O Si O O O O Hf O Hf Hf Hf Hf O O O O O O O Hf O O O O O O Hf O Hf Hf O O O O O O Hf O O O O Hf O Hf O O O Hf O Hf O O O O Hf O O O O O Hf Hf Hf O O Hf Hf O O Hf O Hf Hf Hf Lu Ba O Ba Ba O Ba Ba O Lu O O O O O O Ba", "tags": "11101000101010011001111111101001000111111101001000110011101000000100001011211122222121222121112122121111212211212121222222112212221211111211211211111111111111111", "positions_angstrom": [[3.297, 1.984, 9.738], [2.516, 7.854, 9.778], [5.884, 8.359, 10.372], [7.817, 4.798, 7.793], [9.803, 4.208, 12.384], [1.522, 1.25, 6.043], [5.402, 3.393, 7.536], [4.64, 0.647, 6.174], [6.593, 9.896, 12.366], [2.52, 8.545, 5.223], [3.814, 4.751, 9.524], [1.077, 5.396, 6.523], [4.218, 0.758, 9.176], [9.558, 6.74, 7.755], [8.636, 4.002, 6.637], [9.499, 0.959, 9.121], [2.9, 8.115, 11.342], [3.071, 0.876, 5.929], [10.462, 2.067, 8.396], [3.958, 9.295, 11.803], [1.564, 8.415, 12.161], [7.718, 6.855, 9.528], [2.05, 2.496, 11.991], [10.384, 5.146, 11.233], [0.966, 0.615, 10.801], [10.41, 8.259, 11.974], [5.463, 9.64, 11.237], [1.106, 8.886, 5.94], [7.334, 6.999, 12.272], [4.436, 5.568, 5.541], [0.708, 10.421, 5.48], [0.78, 2.838, 9.581], [4.964, 9.688, 5.54], [10.241, 6.297, 6.335], [1.336, 2.779, 5.437], [7.622, 0.644, 12.768], [4.233, 5.41, 10.939], [8.837, 0.86, 11.66], [2.336, 4.053, 12.399], [9.88, 0.256, 10.558], [3.627, 6.718, 11.678], [9.54, 4.982, 9.806], [2.011, 4.146, 6.069], [9.863, 9.152, 10.699], [1.316, 8.785, 7.567], [4.153, 4.334, 8.021], [1.991, 4.271, 13.92], [5.995, 3.208, 6.012], [0.04, 7.7, 5.557], [4.352, 5.691, 7.162], [10.221, 6.72, 11.552], [9.828, 8.584, 13.395], [7.597, 3.036, 5.906], [9.241, 5.176, 5.668], [3.036, 10.185, 9.092], [1.826, 1.97, 10.48], [6.76, 7.06, 10.816], [9.753, 3.099, 7.378], [6.691, 1.911, 12.936], [5.626, 4.54, 5.147], [3.855, 8.33, 7.462], [4.02, 8.399, 5.832], [4.667, 7.1, 5.096], [5.421, 1.825, 5.408], [1.115, 1.322, 7.588], [5.342, 0.445, 10.292], [2.792, 3.655, 7.423], [5.012, 0.698, 7.758], [2.661, 8.774, 8.484], [3.067, 4.83, 5.027], [3.948, 4.284, 12.078], [8.626, 5.834, 8.723], [2.06, 0.656, 19.712], [6.638, 3.576, 17.393], [2.108, 2.333, 23.432], [5.551, 5.9, 19.748], [3.899, 9.664, 19.342], [5.605, 0.637, 19.722], [7.357, 8.73, 23.004], [2.106, 6.144, 21.909], [0.357, 8.731, 23.007], [0.358, 3.48, 23.007], [7.358, 7.257, 21.616], [9.146, 0.691, 19.76], [0.356, 9.982, 21.422], [0.259, 0.548, 17.702], [0.358, 2.009, 21.617], [5.608, 7.585, 23.431], [0.358, 4.732, 21.424], [5.652, 7.23, 17.963], [9.105, 10.024, 23.378], [3.839, 0.506, 17.841], [2.107, 5.572, 19.715], [0.38, 8.384, 17.676], [9.106, 2.333, 23.43], [7.409, 0.95, 17.819], [3.858, 8.73, 23.008], [7.356, 2.008, 21.616], [5.461, 1.905, 18.033], [5.606, 6.144, 21.909], [7.422, 6.0, 18.085], [0.713, 3.048, 18.259], [7.384, 8.545, 17.584], [5.694, 8.632, 19.517], [2.107, 7.584, 23.433], [9.093, 8.692, 19.492], [5.606, 0.895, 21.906], [9.107, 7.583, 23.432], [8.928, 3.481, 19.22], [3.917, 5.872, 17.813], [3.855, 4.73, 21.426], [0.382, 9.732, 19.282], [7.356, 9.981, 21.421], [2.142, 7.174, 17.799], [3.855, 9.98, 21.423], [5.559, 3.308, 19.653], [2.104, 10.025, 23.381], [2.106, 0.895, 21.907], [0.357, 7.258, 21.618], [9.107, 0.895, 21.906], [5.607, 2.334, 23.431], [5.606, 4.776, 23.383], [9.039, 2.7, 16.12], [9.214, 5.993, 19.772], [7.357, 3.48, 23.007], [3.857, 2.008, 21.618], [2.385, 7.166, 15.872], [3.857, 7.257, 21.62], [7.355, 4.731, 21.424], [2.104, 4.775, 23.384], [7.186, 4.464, 19.344], [9.107, 6.144, 21.908], [7.386, 9.861, 19.228], [3.576, 3.117, 17.987], [5.903, 6.626, 15.993], [2.091, 1.653, 17.771], [3.947, 4.603, 19.342], [9.106, 4.773, 23.38], [2.154, 8.558, 19.448], [9.283, 1.921, 17.988], [5.607, 10.026, 23.38], [0.23, 4.685, 19.303], [9.171, 7.262, 18.008], [3.857, 3.48, 23.008], [7.098, 2.137, 15.221], [7.553, 8.371, 14.634], [6.654, 4.102, 14.524], [0.228, 1.954, 14.279], [7.289, 4.138, 12.133], [8.929, 6.709, 15.984], [4.098, 4.648, 15.508], [3.705, 9.968, 15.492], [5.31, 1.524, 16.003], [7.469, 5.175, 16.101], [1.527, 4.93, 11.264], [2.101, 1.391, 15.827], [3.976, 8.428, 17.64], [5.782, 5.72, 10.662], [8.243, 0.422, 14.235], [0.392, 5.866, 17.715], [0.477, 6.4, 14.605]]}, "run_times": ["melt and quench of 2 cells with the learned potential PET-MAD, 64 runs (161 atoms): 1,954 to 5,116 s each on 4 vCPUs (AMD EPYC, Intel Xeon).", "r²SCAN relaxation, 128 runs (161 atoms): 110 to 1,022 s each on 16 vCPUs (AMD EPYC, Intel Xeon).", "HSE06 single point, 4 runs (161 atoms): 421 to 685 s each on 16 vCPUs (AMD EPYC, Intel Xeon)."]}